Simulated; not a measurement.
{"formula": "IrGa3", "space_group": "P4_2/mnm", "property": "pair of antisites", "of": {"defect": "Ga and Ir on each other's sites", "charge": 0}, "method": {"name": "r²SCAN supercell, relaxed in a fixed cell", "program": "dft", "known_error": "It wasn't checked against measurement; in our tests larger cells changed it by up to 0.52 eV, and may change it by more where the two atoms aren't neighbours or leave their sites."}, "notes": ["Only the neutral defect was calculated, though in a crystal with a gap a charged one may cost less.", "An element's sites are numbered in the order in which the structure lists them.", "The values leave out spin–orbit coupling.", "The remaining notes are on the crystal's structure and ground state.", "In an intermetallic compound, boride, carbide or silicide of a transition metal, the gap in r²SCAN can be too wide as well as too narrow.", "With spin–orbit coupling a gap in r²SCAN is usually too narrow, so it needn't be nearer the real one than the gap without."], "caution": "The crystal's structure or ground state is in some doubt; see the notes after the results.", "values": {"energy_to_exchange_two_nearby_atoms_eV": null}, "structure": {"cell": {"a": 6.519, "c": 6.61}, "sites": [["Ir", "4f", 0.1603, 0.1603, 0], ["Ga", "4c", 0, 0.5, 0], ["Ga", "8j", 0.3623, 0.3623, 0.2414]], "relaxed_in": "r²SCAN", "starting_structure": "a calculated one from the Materials Project"}, "ground_state": {"method": "r²SCAN", "program": "dft", "energy_above_hull_meV_per_atom": 31, "magnetic_order": "none"}, "notes_on_the_results": {"notes": ["Its energy isn't settled. Of the 17 atoms over 5.1 Å away, it moves 4 by more than the 0.5 Å that is allowed. The largest such move is Ga's 0.94 Å, so the supercell may be too small for it, or the crystal unstable. The crystal itself has a lower form, into which the defect lets it relax. With both atoms back on their own sites, the supercell of 64 atoms relaxes to 6 meV per atom under the crystal, or 0.40 eV in all. There Ga has moved furthest, by 0.57 Å, and to within 0.1 Å the space group is Pmna. In a supercell of 64 atoms that repeats every 11.3 Å, the calculation gave 0.71 eV for the exchange of Ga2–Ir (2.45 Å). The swap is set against the supercell relaxed without it, which lies 0.40 eV under the undistorted crystal. A lone swap's energy in this crystal may be very different, so nothing here counts as a value. A learned potential (PET-OMat) finds the crystal itself ready to distort, as DFT does, so DFT started from the undistorted crystal. Other minima weren't looked for, and one may be lower.", "The remaining notes are on the crystal's structure and ground state.", "Another structure of this formula, one built by analogy with a form of IrIn₃, in space group Pnma, lies 23 meV per atom below the crystal.", "Spin–orbit coupling takes the ground state's density of states at the Fermi level from 0.00 to 0.03 per eV per atom."]}, "run_times": {"this_property": ["The learned potential PET-OMat, relaxations of a supercell with an antisite pair (64 atoms, 3 defect positions): 86 s on 16 vCPUs (AMD EPYC).", "r²SCAN relaxation in a fixed cell, 4 runs (64 atoms, 2×2×2 k-mesh): from 2.5 min (15 steps) to 5.3 min (24 steps) on 4 vCPUs, summing to 16 min.", "r²SCAN single point, 9 runs: from 10 s (16 atoms, 32 k-points) to 6.5 min (64 atoms, 32 k-points) on 4 vCPUs (Intel Xeon), summing to 26 min.", "r²SCAN single point (64 atoms, 2×2×2 k-mesh, spin-polarised): 4 s on one H100 GPU.", "Together these used 3.2 vCPU-hours and 4 s of an H100.", "Its runs, timed or not, include those on the perfect crystal."]}}